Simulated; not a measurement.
{"formula": "K3B6O10Br", "space_group": "R3m", "property": "refractive index and optical absorption", "method": {"name": "r²SCAN by independent particles, moved to HSE06's gap, without excitons, local fields, phonons or spin–orbit coupling", "program": "dft", "known_error": "In our tests on 54 crystals with direct gaps over 1.2 eV, it missed the refractive index measured below the gap by 3% on average, while Abbe numbers were about a quarter too high, and absorption near the edge was often only half the measured."}, "notes": ["The onsets share the error of HSE06's gap. In our tests on 19 crystals other than halides to which it gave over 6 eV, HSE06 missed the measured gap, mostly an edge of absorption, by 0.65 eV on average, and was usually too narrow.", "The remaining notes are on the crystal's structure and ground state.", "The gap in r²SCAN is typically 20 to 30% too narrow, by our tests."], "caution": "Some of these results are doubtful; see the notes after them.", "structure": {"cell": {"a": 10.114, "c": 8.859}, "sites": [["K", "9b", 0.1527, 0.8473, 0], ["B", "9b", 0.1501, 0.8499, 0.5538], ["B", "9b", 0.2461, 0.7539, 0.3359], ["O", "3a", 0, 0, 0.6624], ["O", "9b", 0.2222, 0.7778, 0.4928], ["O", "18c", 0.1002, 0.4328, 0.2572], ["Br", "3a", 0, 0, 0.2205]], "relaxed_in": "r²SCAN", "starting_structure": "a measured one from the Crystallography Open Database"}, "values": {"refractive_index_at_long_wavelengths": 1.59, "electronic_permittivity": 2.53, "refractive_index_at_589_nm": 1.6, "refractive_index_at_589_nm_by_polarisation": {"across c": 1.62, "along c": 1.58}, "birefringence_at_long_wavelengths": 0.04, "birefringence_at_589_nm": 0.042, "abbe_number": 65, "onset_of_direct_absorption_at_1_per_μm_eV": 6.72, "onset_above_band_gap_eV": 0.07, "onset_of_direct_absorption_at_10_per_μm_eV": 7.61, "direct_absorption_at_589_nm_per_μm": 0, "efficiency_of_an_ideal_solar_cell_0.5_μm_thick_by_direct_absorption_percent": 0.0}, "measured": ["Measured: size of the birefringence 0.046 (single crystal, at 1064 nm)."], "ground_state": {"method": "r²SCAN", "program": "dft", "energy_above_hull_meV_per_atom": 0, "magnetic_order": "none"}, "notes_on_the_results": {"notes": ["Every transition is moved up by 0.72 eV, which makes the least direct gap 6.65 eV, as in HSE06. That is also its band gap.", "The transition across r²SCAN's least direct gap, at Γ, is allowed: its Kane energy 2|p|²/m is 1.13 eV, as a mean over polarisations (0.00 across c and 3.4 along c). Another strong transition lies only 0.08 eV higher, and isn't counted.", "The polarisations' onsets lie close together: their spread, from where one reaches 1 per μm to where all do, is 0.08 eV.", "Up to 14 eV, the mean ε₂, smoothed, has peaks of 1.8 at 8.5 eV, 1.7 at 9.2 eV, 3.4 at 10.2 eV and 2.5 at 12.2 eV.", "Spin–orbit coupling, which is left out, narrows the least direct gap by 0.13 eV, and may move the onsets by as much."]}, "run_times": {"this_property": ["HSE06 single point with band energies (20 atoms, 3×3×3 k-mesh, bands at 3 k-points): 25 s on 16 vCPUs (AMD EPYC).", "r²SCAN single point with independent-particle optics, 2 runs (20 atoms, 80 k-points): 21 s (1 k-point for the optics, 41 empty bands) and 4.7 min (62 empty bands) on 4 vCPUs (AMD EPYC).", "Together these used 27 vCPU-minutes."]}}